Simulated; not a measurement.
{"formula": "MoTe4Br", "space_group": "P-1", "property": "Seebeck coefficient against doping and temperature", "of": {"carriers": "electrons"}, "method": {"name": "Boltzmann equation at a constant relaxation time, on HSE06's bands with spin–orbit coupling, as our own script fitted them to its levels and r²SCAN's", "program": "The DFT code and BoltzTraP2 26.3.1", "known_error": "In our tests on 16 doped crystals with gaps under 1 eV in r²SCAN, it missed 66 measured coefficients by 20 μV/K in the median, and nine in ten by under 70."}, "notes": ["Each mass is that of one parabolic band with as many electrons and the same conductivity or Seebeck coefficient.", "The values without an axis are for grains of all orientations side by side. In so low a symmetry the axes are the conductivity's principal ones, which are found anew at each doping and temperature.", "While one sign of carrier conducts, the coefficient depends on how the relaxation time changes with energy, and not on its length. The second set of values has scattering in proportion to the density of states, which in doped crystals missed measurements by more, nearly always falling short, and sometimes had the wrong sign.", "The highest power factor is sought among the dopings of 10¹⁷ to 10²¹ per cm³ that give the coefficient the carriers' own sign, and leave the Fermi level within 0.5 eV of the gap.", "Doping only moves the Fermi level in the static crystal's bands, which is crude at 10²¹ per cm³. Phonon drag and polarons are left out, and whether the crystal can be so doped or so heated isn't calculated.", "The remaining notes are on the crystal's structure and ground state.", "Without spin–orbit coupling, a narrow gap in r²SCAN+rVV10 of a compound of Sb, Te, Hg or Tl can be too wide as well as too narrow."], "structure": {"cell": {"a": 6.848, "b": 7.882, "c": 7.962, "alpha": 112.76, "beta": 102.87, "gamma": 101.44}, "sites": [["Mo", "2i", 0.2177, 0.5001, 0.4985], ["Te", "2i", 0.0354, 0.3851, 0.7283], ["Te", "2i", 0.1214, 0.8311, 0.6748], ["Te", "2i", 0.3895, 0.3578, 0.1906], ["Te", "2i", 0.4611, 0.2625, 0.5646], ["Br", "2i", 0.2561, 0.901, 0.083]], "relaxed_in": "r²SCAN+rVV10", "starting_structure": "a calculated one from the Materials Project"}, "values": {"net_doping_per_cm3": [1e+18, 1e+19, 1e+20, 1e+21], "seebeck_coefficient_microvolt_per_K": {"300 K": [-527, -332, -160, -48], "600 K": [-634, -436, -245, -82], "900 K": [-678, -487, -291, -108]}, "seebeck_coefficient_with_scattering_by_density_of_states_microvolt_per_K": {"300 K": [-447, -253, -93, -10], "600 K": [-553, -356, -170, -29], "900 K": [-609, -416, -222, -54]}, "seebeck_coefficient_by_axis_microvolt_per_K": {"best conducting": {"300 K": [-530, -336, -164, -46], "600 K": [-637, -439, -248, -80], "900 K": [-681, -486, -290, -104]}, "second": {"300 K": [-535, -339, -162, -55], "600 K": [-638, -441, -250, -87], "900 K": [-680, -490, -295, -110]}, "third": {"300 K": [-504, -309, -137, -43], "600 K": [-610, -413, -225, -89], "900 K": [-655, -481, -288, -128]}}, "conductivity_over_relaxation_time_1e18_per_ohm_m_s": {"300 K": [0.057, 0.57, 5.4, 39], "600 K": [0.048, 0.48, 4.6, 34], "900 K": [0.039, 0.38, 3.7, 28]}, "conductivity_over_relaxation_time_by_axis_1e18_per_ohm_m_s": {"best conducting": {"300 K": [0.11, 1.1, 11, 82], "600 K": [0.096, 0.96, 9.3, 70], "900 K": [0.079, 0.78, 7.5, 58]}, "second": {"300 K": [0.034, 0.34, 3.3, 25], "600 K": [0.03, 0.3, 2.9, 22], "900 K": [0.025, 0.24, 2.4, 18]}, "third": {"300 K": [0.026, 0.25, 2.2, 11], "600 K": [0.018, 0.17, 1.6, 10], "900 K": [0.013, 0.13, 1.2, 9.1]}}, "undoped_seebeck_coefficient_microvolt_per_K": {"600 K": -482, "900 K": -344}, "undoped_seebeck_coefficient_with_scattering_by_density_of_states_microvolt_per_K": {"600 K": -744, "900 K": -472}, "undoped_seebeck_coefficient_by_axis_microvolt_per_K": {"best conducting": {"600 K": -730, "900 K": -561}, "second": {"600 K": -229, "900 K": -184}, "third": {"600 K": 19, "900 K": 117}}, "undoped_conductivity_over_relaxation_time_1e18_per_ohm_m_s": {"600 K": 4.8e-05, "900 K": 0.0051}, "undoped_conductivity_over_relaxation_time_by_axis_1e18_per_ohm_m_s": {"best conducting": {"600 K": 8.5e-05, "900 K": 0.0088}, "second": {"600 K": 3.4e-05, "900 K": 0.0035}, "third": {"600 K": 2.5e-05, "900 K": 0.0029}}, "undoped_carriers_of_each_sign_per_cm3": {"600 K": 690000000000000.0, "900 K": 9.2e+16}, "fermi_level_above_the_conduction_band_bottom_eV": {"300 K": [-0.09, -0.03, 0.05, 0.21], "600 K": [-0.25, -0.13, 0.0, 0.19], "900 K": [-0.43, -0.25, -0.07, 0.16]}, "conductivity_mass_in_electron_masses": {"300 K": [0.49, 0.49, 0.52, 0.72], "600 K": [0.59, 0.59, 0.61, 0.83], "900 K": [0.73, 0.74, 0.76, 0.99]}, "seebeck_mass_in_electron_masses": {"300 K": [1.3, 1.3, 1.4, 1.6], "600 K": [1.5, 1.5, 1.5, 1.4], "900 K": [1.5, 1.5, 1.5, 1.3]}, "highest_power_factor_over_relaxation_time_1e10_W_per_m_K2_s": {"300 K": 15, "600 K": 34, "900 K": 43}, "doping_at_that_power_factor_per_cm3": {"300 K": 2e+20, "600 K": 3e+20, "900 K": 4e+20}, "seebeck_coefficient_at_that_power_factor_microvolt_per_K": {"300 K": -117, "600 K": -159, "900 K": -179}, "gap_of_these_bands_eV": 1.29}, "ground_state": {"method": "r²SCAN+rVV10", "program": "dft", "energy_above_hull_meV_per_atom": 0, "magnetic_order": "none"}, "notes_on_the_results": {"notes": ["The bands are r²SCAN's, corrected by a fit to HSE06's own levels at 40 k-points. Near the edges the fit misses a point that is left out of it by about 4 meV, on average.", "The bands have a gap of 1.29 eV, against a gap of 0.93 eV in r²SCAN with spin–orbit coupling.", "Within 0.3 eV of their bottom, the conduction bands have minima at a point near k = (−0.37, 0.58, 0.08) (2 valleys), at the zone-boundary point k = (0, 0.5, −0.5) (one valley, 0.04 eV higher) and at a point near k = (0.43, −0.32, 0.08) (2 valleys, 0.26 eV higher). Here k is in the reciprocal axes of the conventional cell. Valleys with a barrier of under 15 meV between them count as one. Where two bands cross, the interpolation can make the crossing look like a valley.", "The sums count the calculated bands' states within 1.2 eV of the band edges, with BoltzTraP2's limit on the Fermi function's argument (fd._FD_XMAX) set to 60. For the second set, our script finds the mean squared velocity at each energy in bins of 0.005 meV, on up to eight randomly shifted k-meshes.", "BoltzTraP2 interpolated the bands from 590 k-points that symmetry leaves distinct, and misses further points near the edges by about 1 meV. As a check, the sums were repeated with those further points in the interpolation, with other random shifts. That changes the given tables of Seebeck coefficients and conductivities by 1% or less, with a coefficient's size taken as at least 86 μV/K and at most 500.", "The undoped values hang on the gap, and the coefficient above all on the assumption that electrons and holes have the same relaxation time. At 600 and 900 K they hold only for a perfect crystal, since a real one's defects can outnumber so few carriers. At 300 K so few carriers cross the gap that they aren't given."]}, "run_times": {"this_property": ["r²SCAN single point (12 atoms, 36 k-points): 19 s on 4 vCPUs (AMD EPYC).", "r²SCAN single point (12 atoms, 120 k-points): 13 s on 16 vCPUs (AMD EPYC).", "r²SCAN single point with band energies, 3 runs (12 atoms, 80 k-points): from 11 s (bands at 15 k-points) to 26 s (bands at 204 k-points) on 16 vCPUs (AMD EPYC), summing to 52 s.", "r²SCAN+SOC single point with band energies, 12 runs (12 atoms, 60 k-points): from 32 s (bands at 21 k-points) to 2.2 min (bands at 76 k-points) on 16 vCPUs (Intel Xeon), summing to 15 min.", "Gaussian-process model of a hybrid's correction to the bands, 3 runs: 3 s each on 4 vCPUs (Intel Xeon), summing to 9 s.", "HSE06+SOC single point with band energies, 4 runs (12 atoms, 18 k-points, light settings): from 95 s (bands at 6 k-points) to 3.6 min (bands at 9 k-points) on 32 vCPUs (Intel Xeon), summing to 11 min.", "BoltzTraP2, band interpolation and Boltzmann transport, 2 runs (12 atoms, 11 bands): 12 s (590 irreducible k-points) and 16 s (626 irreducible k-points) on 4 vCPUs (AMD EPYC).", "BoltzTraP2, band interpolation and search for valleys (12 atoms, 11 bands, 590 irreducible k-points): 4 s on 4 vCPUs (Intel Xeon).", "Together these used 10 vCPU-hours."]}}